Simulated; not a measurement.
{"formula": "KI", "space_group": "Fm-3m", "property": "the electronic and static permittivities, Born charges and optical vibrations at Γ", "method": {"name": "the dielectric response, starting from the crystal as relaxed in revPBE+D3", "program": "our DFT code", "run_in": "revPBE+D3", "as_run": ["Our DFT code calculated the response to a field and the vibrations at Γ by perturbation theory in revPBE+D3, for the relaxed crystal."], "by_quantity": ["birefringence: revPBE+D3, of the electrons alone, at long wavelengths; in size", "refractive index: revPBE+D3, of the electrons alone, at long wavelengths"], "in_general": "Perturbation theory gives the electronic permittivity and, except in most magnets, the Born charges. Where it can't take the ground state's functional, another stands in. Harmonic vibrations give the ions' part. Against measurements, r²SCAN's electronic permittivity was typically 5% off (HSE06's 2%), at worst 31% high or 66% low, and the top frequency 3%. Across 120 crystals, r²SCAN's static permittivity was typically 4% off below 20, and 21% above. Our DFT code gives the electrons' response and force constants. A repeat uses VASP. Our own scripts take slopes where runs give only forces or Berry phases, impose symmetry and sum rules, find the modes, and apply Gonze and Lee's formulas."}, "notes": ["Our DFT code calculated the response to a field and the vibrations at Γ by perturbation theory in revPBE+D3, for the relaxed crystal."], "structure": {"cell": {"a": 7.038}, "sites": [["K", "4a", 0, 0, 0], ["I", "4b", 0.5, 0.5, 0.5]], "relaxed_in": "revPBE+D3", "starting_structure": "a measured one from the Crystallography Open Database"}, "values": {"electronic_permittivity": 2.84, "static_permittivity": 5.1, "refractive_index": 1.684, "birefringence": 0, "lowest_optical_vibration_at_Γ_in_cm⁻¹": 105, "highest_vibration_at_Γ_without_the_longitudinal_shift_in_cm⁻¹": 105, "highest_vibration_at_Γ_with_the_longitudinal_shift_in_cm⁻¹": 140}, "notes_on_the_results": {"notes": ["Electronic permittivity ε∞, with the ions held: 2.84. Well below the gap and above the vibrations, the mean gives a refractive index of 1.684.", "Born charges in e, as means over directions: K +1.14, I −1.14.", "Static permittivity, with the ions free and the cell held: 5.09. The ions' part comes from the vibration at 105 cm⁻¹, whose kinetic energy is 76% K and 24% I.", "Optical vibrations at Γ, without the longitudinal shift, in cm⁻¹: 105* (×3). Those marked * are infrared-active. With the field that a long polar wave brings, the highest frequency in any direction is 140 cm⁻¹."]}, "run_times": {"this_calculation": ["Our DFT code, revPBE+D3 DFPT Γ-point phonons, permittivity and Born charges with their ground state (2 atoms, 5×5×5 k-mesh, 6×6×6 k-mesh for the field's response in a reduced basis): 15 s on 4 vCPUs (Intel Xeon)."]}}